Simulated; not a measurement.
{"formula": "Ac2NiMnO6", "space_group": "C2/m", "property": "band gap", "method": {"name": "HSE06, without phonons or spin–orbit coupling, but for the values that name the coupling", "program": "dft", "known_error": "In our tests on 44 magnetic insulators of 3d metals, HSE06 missed the measured gap, mostly an edge of absorption, by 0.7 eV on average, and was usually too wide."}, "notes": ["The least direct gap is taken within one spin.", "HSE06's band edges were sought on its k-mesh, at points where the ground state's bands lie at or near their edges, and where its own levels pointed to a narrower gap. So a place that symmetry doesn't fix is usually taken from those bands, and is only rough.", "That is with the moments along c, and is only an estimate, since a magnet's band edges may be other states in the two methods.", "Coordinates of k are in the reciprocal axes of the conventional cell.", "The remaining notes are on the crystal's structure and ground state.", "r²SCAN+U can choose the wrong magnetic order, or give one to a crystal that really has none."], "structure": {"cell": {"a": 9.626, "b": 5.552, "c": 5.577, "beta": 125.38}, "sites": [["Ni", "2a", 0, 0, 0], ["Mn", "2d", 0, 0.5, 0.5], ["Ac", "4i", 0.25, 0, 0.7496], ["O", "4i", 0.2578, 0, 0.2272], ["O", "8j", 0.0156, 0.2574, 0.2738]], "relaxed_in": "r²SCAN+U (U = 2.4 eV on Ni and 1.7 eV on Mn)", "starting_structure": "a calculated one from the Alexandria database"}, "values": {"band_gap_eV": 2.39, "gap_type": "indirect", "valence_top_at": "zone-boundary point k = (1, 0, −0.5)", "conduction_bottom_at": "zone-boundary point k = (1, 0, 0)", "least_direct_gap_eV": 3.31, "least_direct_gap_at": "near k = (0.45, 0.16, 0.18)", "band_gap_with_spin_orbit_eV": 2.37, "sizes_of_the_largest_moments_within_atomic_spheres_μB": {"Mn": 2.74, "Ni": 1.66}}, "ground_state": {"method": "r²SCAN+U", "program": "dft", "energy_above_hull_meV_per_atom": 0, "band_gap_eV": 1.52, "band_gap_with_spin_orbit_eV": 1.51, "magnetic_order": "ferromagnetic"}, "notes_on_the_results": {"notes": ["Both edges belong to the majority spin.", "The gap with spin–orbit coupling is HSE06's, less the 0.02 eV that the coupling takes from the gap in r²SCAN+U on this structure."]}, "run_times": {"this_property": ["HSE06 single point with band energies (10 atoms, 60 k-points, bands at 8 k-points, spin-polarised): 30 s on 16 vCPUs (AMD EPYC)."]}}